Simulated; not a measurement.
{"formula": "W5RuIr6", "space_group": "Immm", "property": "optical response and colour of a metal", "method": {"name": "r²SCAN", "program": "dft", "known_error": "In our tests on 21 metals, its reflectance near 633 nm missed the measured one by 4 percentage points in the median, but by 19 to 28 in copper, TiN and AuAl₂, and in an earlier test by 38 in VN."}, "notes": ["The spectrum is that of independent particles, without local fields or spin–orbit coupling. The free electrons' damping isn't calculated, but taken as 0.1 eV. The transitions between bands are smeared by 0.1 eV, and their lifetimes, which would smooth peaks and dips, are left out.", "A reflectance is a flat surface's at normal incidence, and the colour is that of its mirror reflection in daylight. They and ε are means over polarisations. The film is free-standing and has that mean ε, and the sunlight is AM1.5G. The sphere is far smaller than the wavelength, and a value for a range is a mean over photon energy.", "The lowest plasmon is taken as the first energy at which ε₁ rises through zero with an ε₂ under 2, or under 5 if that zero is sharp."], "structure": {"cell": {"a": 3.885, "b": 7.796, "c": 11.66}, "sites": [["W", "2a", 0, 0, 0], ["W", "4i", 0, 0, 0.3354], ["W", "4j", 0.5, 0, 0.1663], ["Ru", "2d", 0.5, 0, 0.5], ["Ir", "4h", 0, 0.2504, 0.5], ["Ir", "8l", 0, 0.251, 0.1663]], "relaxed_in": "r²SCAN", "starting_structure": "a calculated one from the Alexandria database"}, "values": {"unscreened_plasma_energy_of_free_electrons_eV": 5.02, "least_unscreened_plasma_energy_over_polarisations_eV": 4.48, "polarisation_of_plasmon_and_onset": "along a", "lowest_plasmon_eV": null, "interband_onset_eV": null, "reflectance_percent": {"450 nm": 60, "550 nm": 60, "633 nm": 61, "650 nm": 60}, "permittivity_at_633_nm": {"ε1": 3.7, "ε2": 34}, "interband_ε2": {"0.5 eV": 118, "0.75 eV": 73, "1 eV": 55, "1.25 eV": 44, "1.5 eV": 36, "2 eV": 33, "3 eV": 26, "5 eV": 14}, "colour_CIELAB": {"L*": 82, "a*": 0, "b*": 0, "C*": 0}, "sunlight_absorbed_by_an_opaque_piece_percent": 35, "daylight_through_a_10_nm_film_percent": 12, "width_of_hyperbolic_range_eV": 0.0, "absorption_of_a_small_sphere_in_water_um2_per_um3": {"400 to 700 nm": 8.4, "700 to 1350 nm": 3.5}, "mean_interband_ε2_from_800_to_2500_nm": 61}, "ground_state": {"method": "r²SCAN", "program": "dft", "energy_above_hull_meV_per_atom": 53, "magnetic_order": "none"}, "notes_on_the_results": {"notes": ["The free electrons' plasma energy is 5.02 eV (5.6 along a, 5.0 along b and 4.5 along c). The plasmon is given for light polarised along a, where the crystal conducts best. That polarisation's ε₁ first rises through zero at 1.84 eV, but with an ε₂ of 34 that is too damped to count as a plasmon. That polarisation has no plasmon up to 24 eV.", "For light polarised along a, the ε₂ of the transitions between bands is already over 1 at 0.3 eV, the lowest energy that is looked at, so no onset is given.", "At 633 nm, by axis, ε is 0.32 + 35i along a, 13 + 30i along b and −2.0 + 36i along c. Depending on the polarisation, it reflects 62% along a, 56% along b and 64% along c, a contrast of 7 points by the unrounded values.", "The absorption of a small sphere of it in water has no strong, clear peak between 0.5 and 5 eV, but rises to 36 μm² per μm³ by 5 eV. The sphere's plasmon needs ε₁ near −3.5 and a small ε₂.", "From 2.33 eV to 3.24 eV, ε₁ is negative for one polarisation and positive for another, and that is the widest of several such stretches. But to count as hyperbolic it has to be larger in size than ε₂ in both, and no such range is 0.05 eV wide. Within that stretch it comes nearest at 2.49 eV, where ε is 0.94 + 31i along a, 4.0 + 34i along b and −4.1 + 34i along c."]}, "run_times": {"this_property": ["r²SCAN single point with independent-particle optics (12 atoms, 324 k-points, 162-point k-mesh for the optics, 212 bands, k·p interpolation between the k-points): 7.0 min on 4 vCPUs (Intel Xeon)."]}}